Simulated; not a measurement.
{"formula": "NaAsSe2", "space_group": "Pbca", "property": "relaxed structure and ground state", "method": {"name": "BLYP", "program": "dft", "in_general": "The crystal is relaxed with density functional theory in a plane-wave PAW code, using BLYP, a GGA functional, with spin. DFT starts from a learned potential's guess (PET-MAD or PET-OMat) where that lies near the starting structure, and from the starting structure too where the guess goes far. A few collinear magnetic orders are tried wherever a moment survives, and the relaxation keeps the starting symmetry unless such an order lowers it. All this is at 0 K, for perfectly ordered crystals, without zero-point energy, spin–orbit coupling, a Hubbard U or long-range dispersion forces."}, "structure": {"cell": {"a": 6.099, "b": 25.981, "c": 12.428}, "sites": [["Na", "8c", 0.2406, 0.2544, 0.1266], ["Na", "8c", 0.2373, 0.4957, 0.6268], ["As", "8c", 0.2111, 0.6034, 0.8538], ["As", "8c", 0.27, 0.1467, 0.3537], ["Se", "8c", 0.178, 0.1291, 0.158], ["Se", "8c", 0.2441, 0.2373, 0.3745], ["Se", "8c", 0.197, 0.1208, 0.658], ["Se", "8c", 0.2376, 0.5128, 0.8746]], "relaxed_in": "BLYP", "starting_structure": "a measured one from the Crystallography Open Database", "before_relaxation": {"space_group": "Pbca", "cell": {"a": 5.83, "b": 24.27, "c": 11.82}, "sites": [["Na", "8c", 0.199, 0.2481, 0.1247], ["Na", "8c", 0.2401, 0.5007, 0.6266], ["As", "8c", 0.2122, 0.6122, 0.8565], ["As", "8c", 0.2252, 0.1385, 0.3559], ["Se", "8c", 0.1426, 0.1219, 0.1553], ["Se", "8c", 0.2031, 0.2331, 0.3734], ["Se", "8c", 0.2068, 0.1284, 0.6553], ["Se", "8c", 0.2405, 0.5182, 0.8761]]}}, "values": {"volume_Å3_per_atom": 30.77, "density_g_per_cm3": 3.45, "formation_energy_eV_per_atom": -0.587, "band_gap_eV": 1.23, "least_direct_gap_eV": 1.23, "magnetic_order": "none"}, "measured": ["Measured at an unlisted temperature: a = 5.830 Å, b = 24.270 Å and c = 11.820 Å (Eisenmann and Schäfer, Zeitschrift für anorganische und allgemeine Chemie 456, 87, 1979; COD 1527333). The relaxed volume is 17.8% larger. In the measured cell, the relaxed fractional coordinates put the farthest atom 0.33 Å from its measured place."], "notes_on_the_results": {"notes": ["Relaxed NaAsSe₂: space group Pbca, 64 atoms in the primitive cell, 30.77 Å³ per atom, 3.45 g/cm³", "Neighbours: Na1 and Na2 have 6 Se at 3.06 to 3.30 Å [NaSe₆ octahedron, angles 75 to 105°]. As1 and As2 have 3 Se at 2.37 to 2.54 Å [AsSe₃ trigonal pyramid]. Se1 and Se3 have 2 As at 2.53 to 2.54 Å (104° apart) and 2 Na at 3.28 to 3.30 Å. Se2 and Se4 have 1 As at 2.37 Å and 4 Na at 3.06 to 3.15 Å.", "Formation energy: −0.587 eV per atom, from bcc Na (space group Im-3m), grey As (space group R-3m) and trigonal Se (space group P3_121).", "Magnetism: no moments survive from a start with parallel spins.", "Band gap (BLYP): 1.23 eV, direct, at Γ."]}, "run_times": {"this_calculation": ["The learned potential PET-MAD, first guess at the structure, which DFT may not use (64 atoms): 12 s on 4 vCPUs (Intel Xeon).", "BLYP single point, 2 runs (64 atoms): 50 s (8 k-points, spin-polarised) and 2.6 min (30 k-points) on 16 vCPUs.", "BLYP relaxation, 2 runs (64 atoms): 42 s (6 k-points, 5 steps) and 96 s (8 k-points, 9 steps) on 16 vCPUs (AMD EPYC).", "BLYP single point with band energies, 2 runs (64 atoms, 6 k-points): 81 s (bands at 18 k-points) and 1.7 min (bands at 36 k-points) on 16 vCPUs.", "Together these used 2.4 vCPU-hours."]}}